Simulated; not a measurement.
{"formula": "V2TeSe3", "space_group": "P-6m2", "property": "orbital make-up of the electronic states", "method": {"name": "r²SCAN+rVV10, with Löwdin's projections of the states", "program": "our DFT code", "known_error": "In our tests on 61 crystals, our DFT code and VASP agreed within 0.05 eV on a centre and 1 point on a share nine times in ten, but another choice of orbitals often changes a share by 10 to 60% of itself, and typically moves a centre by 0.1 eV, or by 0.3 for an early metal's d and 0.7 for a metal's p."}, "notes": ["Our DFT code projects the states on free atoms' orbitals, made orthogonal by Löwdin's method, and our own script averages over energy, so counts and shares are approximate.", "A shell's centre is the mean energy of the middle 80% of its filled states, over all its element's atoms, and its marks are the means around their 10% and 90% points. Its count includes its share of the bonds, so a formally empty shell has one too.", "Energies are from the Fermi level, and states are counted down to −17 eV. A shell may have gaps between its marks, so its centre is a mean and needn't be a level. Weight in a distant band can pull a mark far out, and the centre too.", "Densities of states are of both spins, and are converged to about 5%, except beside narrow peaks and in dips. Those at the Fermi level are averaged over about 0.1 eV, so beside a steep edge they take in its tail.", "The rest of the states lies in shells that aren't named, such as most elements' outer s, or in no orbital, as between the atoms. Most metals' empty p shells aren't projected on, so their neighbours' counts and shares take in part of that weight.", "These states are calculated without spin–orbit coupling, which would split Se 4p and Te 5p.", "The remaining notes are on the crystal's structure and ground state.", "Without a U, r²SCAN+rVV10 can turn an insulating sulfide or selenide with moments into a metal, as r²SCAN did GaV₄S₈ in our tests, though most such metals had no gap in HSE06 either.", "r²SCAN+rVV10 can give a metal moments that are too large, or that the real one lacks, and can choose the wrong order."], "caution": "The crystal's structure or ground state is in some doubt; see the notes after the results.", "structure": {"cell": {"a": 3.4, "c": 26.221}, "sites": [["V", "1a", 0, 0, 0], ["V", "1b", 0, 0, 0.5], ["V", "2h", "1/3", "2/3", 0.2424], ["Te", "2h", "1/3", "2/3", 0.4312], ["Se", "2g", 0, 0, 0.1827], ["Se", "2g", 0, 0, 0.3021], ["Se", "2h", "1/3", "2/3", 0.0597]], "relaxed_in": "r²SCAN+rVV10", "starting_structure": "a calculated one from the Alexandria database"}, "values": {"filled_shells": {"V 3d": {"electrons_per_atom": 3.8, "centre_eV": -2.18, "lower_mark_eV": -5.4, "upper_mark_eV": -0.7}, "Te 5s": {"electrons_per_atom": 1.8, "centre_eV": -11.29, "lower_mark_eV": -12.7, "upper_mark_eV": -6.8}, "Te 5p": {"electrons_per_atom": 4.2, "centre_eV": -3.03, "lower_mark_eV": -5.6, "upper_mark_eV": -0.8}, "Se 4p": {"electrons_per_atom": 4.4, "centre_eV": -3.16, "lower_mark_eV": -5.2, "upper_mark_eV": -1.3}}, "states_at_the_fermi_level_per_eV_per_atom": 0.11, "mean_states_per_eV_per_atom_in_ranges_from_the_fermi_level": {"−1.5 to 0 eV": 0.67, "−0.3 to 0 eV": 0.19, "0 to 0.3 eV": 0.26, "0 to 1.5 eV": 0.62}, "shares_at_the_fermi_level_percent": {"V 3d": 79, "Te 5p": 12, "Se 4p": 5, "the rest": 3}, "states_at_the_fermi_level_per_eV_per_atom_of_its_element": {"V 3d": 0.27, "Te 5s": 0.0, "Te 5p": 0.082, "Se 4p": 0.012}}, "ground_state": {"method": "r²SCAN+rVV10", "program": "our DFT code", "energy_above_hull_meV_per_atom": 126, "magnetic_order": "ferrimagnetic", "kind_of_order_is_decided_in_this_method": false}, "notes_on_the_results": {"notes": ["Within 1.5 eV of the Fermi level the density of states, per eV and atom and averaged over about 0.1 eV, is highest (1.60) at the lower end of that range. Within 1.5 eV of the Fermi level it is lowest (0.10) at −0.05 eV.", "The remaining notes are on the crystal's structure and ground state.", "Another structure of this formula, one from OQMD in space group Pm, lies 51 meV per atom below the crystal.", "The magnetic order is undecided, since the lowest states are too close to rank with confidence. Its opposed V moments are equal, as in an antiferromagnet, and it counts as ferrimagnetic only because no symmetry relates their sites."]}, "run_times": {"this_property": ["Our DFT code, r²SCAN+rVV10 single point with density of states (12 atoms, 432 k-points, 1,452-point k-mesh for the density of states, spin-polarised): 99 s on 16 vCPUs (Intel Xeon)."]}}